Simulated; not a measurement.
{"series": "The ions of ZrMe₂₋ₙClₙ, in the gas", "what_changes": "the number of Me ligands that Cl replaces, n", "about": "These values are gathered from the members' own records, and the series may have further members that aren't given here. A pair of members is compared in the methods that have both. The methods disagree on it if two put it in opposite orders, each by more than any stated margin, and it's otherwise too close to tell if one is within that margin. Signs are counted likewise. A percentage is null where the mean size is within the margin. Agreement between methods doesn't show that they're right.", "quantities": [{"quantity": "the vertical ionisation energy, in eV", "methods_and_checks": ["Single points in PySCF, in a triple-zeta basis with diffuse functions (quadruple zeta for CCSD(T)), on ωB97X-D3(BJ) structures, with a shared spin–orbit shift and, unless the value is vertical, zero-point energy. A member may never have been made. The check that follows covers only the members that are marked as within it. On 24 measured vertical ionisation energies of transition metals' compounds (d⁰ and d¹⁰ halides and oxides, metallocenes and two carbonyls), ωB97M-V is off by a mean of 0.22 eV (2.3%), which passes the limit of 5% that was set beforehand, as do its trends."], "members": [{"member": "ZrMe2", "note": "The singlet of ZrMe2 lies too close to its triplet to be sure of its spin.", "ωB97M-V": 6.28, "PBE0-D3(BJ)": 6.37, "r²SCAN-D4": 6.39, "B2GP-PLYP-D3(BJ)": 6.3, "CCSD(T)": 6.34}, {"member": "ZrMeCl", "note": "The lowest state of ZrMeCl⁺ at the neutral's structure differs from the neutral's by more than one electron's orbital, so a spectrum's first strong band may be another's. The singlet of ZrMeCl lies too close to its triplet to be sure of its spin.", "ωB97M-V": 6.83, "PBE0-D3(BJ)": 6.92, "r²SCAN-D4": 6.93, "B2GP-PLYP-D3(BJ)": 6.88, "CCSD(T)": 6.92}, {"member": "ZrCl2", "note": "It's within the check. The lowest state of ZrCl2⁺ at the neutral's structure differs from the neutral's by more than one electron's orbital, so a spectrum's first strong band may be another's.", "ωB97M-V": 7.42, "PBE0-D3(BJ)": 7.54, "r²SCAN-D4": 7.58, "B2GP-PLYP-D3(BJ)": 7.51, "CCSD(T)": 7.57}], "agreement": {"margin": 0.05, "all methods": {"on_each_member's_sign": {"agree": 3, "disagree": 0}, "on_each_pair's_order": {"agree": 3, "disagree": 0}}, "PBE0-D3(BJ) against ωB97M-V": {"on_each_member's_sign": {"agree": 3, "disagree": 0}, "on_each_pair's_order": {"agree": 3, "disagree": 0}, "mean_difference": 0.1, "mean_absolute_difference_as_percent_of_the_mean_size": 1.5, "mean_absolute_difference_in_changes_between_members_as_percent_of_their_mean_size": 2.6}, "r²SCAN-D4 against ωB97M-V": {"on_each_member's_sign": {"agree": 3, "disagree": 0}, "on_each_pair's_order": {"agree": 3, "disagree": 0}, "mean_difference": 0.123, "mean_absolute_difference_as_percent_of_the_mean_size": 1.8, "mean_absolute_difference_in_changes_between_members_as_percent_of_their_mean_size": 5.3}, "B2GP-PLYP-D3(BJ) against ωB97M-V": {"on_each_member's_sign": {"agree": 3, "disagree": 0}, "on_each_pair's_order": {"agree": 3, "disagree": 0}, "mean_difference": 0.0533, "mean_absolute_difference_as_percent_of_the_mean_size": 0.8, "mean_absolute_difference_in_changes_between_members_as_percent_of_their_mean_size": 6.1}, "CCSD(T) against ωB97M-V": {"on_each_member's_sign": {"agree": 3, "disagree": 0}, "on_each_pair's_order": {"agree": 3, "disagree": 0}, "mean_difference": 0.1, "mean_absolute_difference_as_percent_of_the_mean_size": 1.5, "mean_absolute_difference_in_changes_between_members_as_percent_of_their_mean_size": 7.9}}}, {"quantity": "the adiabatic ionisation energy, in eV", "methods_and_checks": ["Single points in PySCF, in a triple-zeta basis with diffuse functions (quadruple zeta for CCSD(T)), on ωB97X-D3(BJ) structures, with a shared spin–orbit shift and, unless the value is vertical, zero-point energy. A member may never have been made. Each ion has the lowest form that any start reached. Other isomers weren't searched for, and may lie lower. The check that follows covers only the members that are marked as within it. On 23 measured adiabatic ionisation energies of transition metals' compounds (small oxides, carbonyls, Cp compounds and three monofluorides), ωB97M-V is off by a mean of 0.22 eV (2.9%), which passes the limit of 5% that was set beforehand, as do its trends."], "members": [{"member": "ZrMe2", "note": "The singlet of ZrMe2 lies too close to its triplet to be sure of its spin.", "ωB97M-V": 6.12, "PBE0-D3(BJ)": 6.19, "r²SCAN-D4": 6.22, "B2GP-PLYP-D3(BJ)": 6.12, "CCSD(T)": 6.17}, {"member": "ZrMeCl", "note": "The singlet of ZrMeCl lies too close to its triplet to be sure of its spin.", "ωB97M-V": 6.62, "PBE0-D3(BJ)": 6.66, "r²SCAN-D4": 6.65, "B2GP-PLYP-D3(BJ)": 6.62, "CCSD(T)": 6.66}, {"member": "ZrCl2", "ωB97M-V": 7.2, "PBE0-D3(BJ)": 7.22, "r²SCAN-D4": 7.2, "B2GP-PLYP-D3(BJ)": 7.23, "CCSD(T)": 7.26}], "agreement": {"margin": 0.05, "all methods": {"on_each_member's_sign": {"agree": 3, "disagree": 0}, "on_each_pair's_order": {"agree": 3, "disagree": 0}}, "PBE0-D3(BJ) against ωB97M-V": {"on_each_member's_sign": {"agree": 3, "disagree": 0}, "on_each_pair's_order": {"agree": 3, "disagree": 0}, "mean_difference": 0.0433, "mean_absolute_difference_as_percent_of_the_mean_size": 0.7, "mean_absolute_difference_in_changes_between_members_as_percent_of_their_mean_size": 4.6}, "r²SCAN-D4 against ωB97M-V": {"on_each_member's_sign": {"agree": 3, "disagree": 0}, "on_each_pair's_order": {"agree": 3, "disagree": 0}, "mean_difference": 0.0433, "mean_absolute_difference_as_percent_of_the_mean_size": 0.7, "mean_absolute_difference_in_changes_between_members_as_percent_of_their_mean_size": 9.3}, "B2GP-PLYP-D3(BJ) against ωB97M-V": {"on_each_member's_sign": {"agree": 3, "disagree": 0}, "on_each_pair's_order": {"agree": 3, "disagree": 0}, "mean_difference": 0.01, "mean_absolute_difference_as_percent_of_the_mean_size": 0.2, "mean_absolute_difference_in_changes_between_members_as_percent_of_their_mean_size": 2.8}, "CCSD(T) against ωB97M-V": {"on_each_member's_sign": {"agree": 3, "disagree": 0}, "on_each_pair's_order": {"agree": 3, "disagree": 0}, "mean_difference": 0.05, "mean_absolute_difference_as_percent_of_the_mean_size": 0.8, "mean_absolute_difference_in_changes_between_members_as_percent_of_their_mean_size": 1.9}}}, {"quantity": "the adiabatic electron affinity, in eV", "methods_and_checks": ["Single points in PySCF, in a triple-zeta basis with diffuse functions (quadruple zeta for CCSD(T)), on ωB97X-D3(BJ) structures, with a shared spin–orbit shift and, unless the value is vertical, zero-point energy. A member may never have been made. Each ion has the lowest form that any start reached. Other isomers weren't searched for, and may lie lower. The check that follows covers only the members that are marked as within it. On 36 measured adiabatic electron affinities of transition metals' compounds (mostly oxides and carbonyls, with only two halides), ωB97M-V is off by a mean of 0.20 eV (9.8%), which passes the limit of 12% that was set beforehand, as do its trends."], "members": [{"member": "ZrMe2", "note": "The singlet of ZrMe2 lies too close to its triplet to be sure of its spin. In the reference determinant of B2GP-PLYP-D3(BJ), ZrMe2⁻ is a mixture of spins (⟨S²⟩ is 1.11, against 0.75 for a pure doublet), which makes B2GP-PLYP-D3(BJ) less sure.", "ωB97M-V": 0.72, "PBE0-D3(BJ)": 0.56, "r²SCAN-D4": 0.56, "B2GP-PLYP-D3(BJ)": 0.62, "CCSD(T)": 0.89}, {"member": "ZrMeCl", "note": "The singlet of ZrMeCl lies too close to its triplet to be sure of its spin. In the reference determinant of B2GP-PLYP-D3(BJ), ZrMeCl⁻ is a mixture of spins (⟨S²⟩ is 1.03, against 0.75 for a pure doublet), which makes B2GP-PLYP-D3(BJ) less sure.", "ωB97M-V": 1.1, "PBE0-D3(BJ)": 0.89, "r²SCAN-D4": 0.91, "B2GP-PLYP-D3(BJ)": 1.0, "CCSD(T)": 1.22}, {"member": "ZrCl2", "ωB97M-V": 1.56, "PBE0-D3(BJ)": 1.27, "r²SCAN-D4": 1.33, "B2GP-PLYP-D3(BJ)": 1.47, "CCSD(T)": 1.58}], "agreement": {"margin": 0.05, "all methods": {"on_each_member's_sign": {"agree": 3, "disagree": 0}, "on_each_pair's_order": {"agree": 3, "disagree": 0}}, "PBE0-D3(BJ) against ωB97M-V": {"on_each_member's_sign": {"agree": 3, "disagree": 0}, "on_each_pair's_order": {"agree": 3, "disagree": 0}, "mean_difference": -0.22, "mean_absolute_difference_as_percent_of_the_mean_size": 19.5, "mean_absolute_difference_in_changes_between_members_as_percent_of_their_mean_size": 15.5}, "r²SCAN-D4 against ωB97M-V": {"on_each_member's_sign": {"agree": 3, "disagree": 0}, "on_each_pair's_order": {"agree": 3, "disagree": 0}, "mean_difference": -0.193, "mean_absolute_difference_as_percent_of_the_mean_size": 17.2, "mean_absolute_difference_in_changes_between_members_as_percent_of_their_mean_size": 8.3}, "B2GP-PLYP-D3(BJ) against ωB97M-V": {"on_each_member's_sign": {"agree": 3, "disagree": 0}, "on_each_pair's_order": {"agree": 3, "disagree": 0}, "mean_difference": -0.0967, "mean_absolute_difference_as_percent_of_the_mean_size": 8.6, "mean_absolute_difference_in_changes_between_members_as_percent_of_their_mean_size": 1.2}, "CCSD(T) against ωB97M-V": {"on_each_member's_sign": {"agree": 3, "disagree": 0}, "on_each_pair's_order": {"agree": 3, "disagree": 0}, "mean_difference": 0.103, "mean_absolute_difference_as_percent_of_the_mean_size": 9.2, "mean_absolute_difference_in_changes_between_members_as_percent_of_their_mean_size": 17.9}}}, {"quantity": "the peak of the total cross section for ionisation by electrons, in Å²", "methods_and_checks": ["The binary-encounter-Bethe (BEB) model, on PySCF's Hartree–Fock orbitals with its threshold moved to DFT's ionisation energy, or on G₀W₀'s levels from ωB97X-D3(BJ). Both have core potentials beyond Ne. On 1 measured peak cross section of a transition metal's compound, BEB on Hartree–Fock's levels is off by 0.30 Å² (2.0%), but that is too few to judge."], "members": [{"member": "ZrMe2", "note": "The singlet of ZrMe2 lies too close to its triplet to be sure of its spin.", "BEB on Hartree–Fock's levels": 12.6, "BEB on G₀W₀'s levels": 13.8}, {"member": "ZrMeCl", "note": "The singlet of ZrMeCl lies too close to its triplet to be sure of its spin.", "BEB on Hartree–Fock's levels": 12.0, "BEB on G₀W₀'s levels": 13.2}, {"member": "ZrCl2", "BEB on Hartree–Fock's levels": 11.1, "BEB on G₀W₀'s levels": 12.5}], "agreement": {"BEB on G₀W₀'s levels against BEB on Hartree–Fock's levels": {"on_each_member's_sign": {"agree": 3, "disagree": 0}, "on_each_pair's_order": {"agree": 3, "disagree": 0}, "mean_difference": 1.27, "mean_absolute_difference_as_percent_of_the_mean_size": 10.6, "mean_absolute_difference_in_changes_between_members_as_percent_of_their_mean_size": 13.3}}}, {"quantity": "the mean static electronic polarisability, in Å³", "methods_and_checks": ["ωB97M-V without its VV10 term, in PySCF, with all electrons in x2c-TZVPPall and diffuse functions. The polarisability is the electronic part alone, from the dipole in small static fields. The check that follows covers only the members that are marked as within it. On 16 measured polarisabilities (of hydrides, halides, three metallocenes and OsO4), ωB97M-V is off by a mean of 0.31 Å³ (3.6%), which passes the limit of 6% that was set beforehand, as do its trends."], "members": [{"member": "ZrMe2", "note": "The singlet of ZrMe2 lies too close to its triplet to be sure of its spin.", "ωB97M-V": 16.7}, {"member": "ZrMeCl", "note": "The singlet of ZrMeCl lies too close to its triplet to be sure of its spin.", "ωB97M-V": 15.2}, {"member": "ZrCl2", "ωB97M-V": 13.9}]}]}